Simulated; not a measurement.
{"formula": "K2ZnHfO4", "space_group": "I-4", "property": "spin–orbit splittings at the band edges", "method": {"name": "r²SCAN with spin–orbit coupling", "program": "dft", "known_error": "In our tests on 11 semiconductors with no atom heavier than tellurium, r²SCAN's split-off energies were typically 5% under the measured ones (in Carrier and Wei, arXiv:cond-mat/0403409), while its gaps are usually too narrow, and its spin splittings have had only one test against measurement (Sakano et al., arXiv:1205.3005)."}, "notes": ["The bands, and so the gap, were made self-consistent with spin–orbit coupling, with no atom moved.", "Coordinates of k are in the reciprocal axes of the conventional cell.", "The remaining notes are on the crystal's structure and ground state.", "The gap in r²SCAN is typically 20 to 30% too narrow, by our tests."], "structure": {"cell": {"a": 5.806, "c": 8.06}, "sites": [["K", "2a", 0, 0, 0], ["K", "2c", 0, 0.5, 0.25], ["Zn", "2b", 0, 0, 0.5], ["Hf", "2d", 0, 0.5, 0.75], ["O", "8g", 0.1454, 0.257, 0.6194]], "relaxed_in": "r²SCAN", "starting_structure": "a calculated one from the Alexandria database"}, "values": {"r²SCAN_gap_without_the_coupling_eV": 3.59, "r²SCAN_gap_with_the_coupling_eV": 3.55, "valence_top_at": "zone-boundary point k = (0.5, 0.5, 0.5)", "conduction_bottom_at": "Γ", "valence_spin_splitting_meV": 71, "conduction_spin_splitting_meV": 0, "conduction_spin_splitting_coefficient_α_eV_Å": "under 0.05"}, "ground_state": {"method": "r²SCAN", "program": "dft", "energy_above_hull_meV_per_atom": 55, "magnetic_order": "none"}, "notes_on_the_results": {"notes": ["Without the coupling, neither edge is a threefold level that lies clear of the other bands, so no split-off energy is given.", "Spins at the valence edge: the band's two branches lie 71 meV apart, with their spins along [0 0 1]. The edge is a valley away from the k-points at which time reversal makes them meet, so it has no linear coefficient. Of such points the band comes nearest to the edge at the zone-boundary point k = (0.5, 0.5, 0), 45 meV lower, near which its branches part by 2αk, with α of 0.14 eV Å along [0 0 1], under 0.05 roughly along [1 3 0], and next to nothing at right angles to both.", "Spins at the conduction edge: the band's two branches lie within 1 meV of each other. Near Γ they have no splitting that is linear in k, or one with a coefficient under 0.05 eV Å. The fit gives about 0.005, which is too small to be resolved here."]}, "run_times": {"this_property": ["r²SCAN+SOC single point with band energies (8 atoms, 4×4×4 k-mesh, with a search for the band edges over many further k-points): 18 s on 16 vCPUs (Intel Xeon)."]}}